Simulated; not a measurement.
{"formula": "LiNpSe2", "space_group": "R-3m", "property": "magnetic ground state among collinear orders", "method": {"name": "r²SCAN", "program": "dft", "known_error": "On compounds of Ce, Yb and the actinides in our tests, it told rightly whether a magnet has a net moment or is an antiferromagnet in 29 of 41, and gave moments to 30 of 43 that have no magnetic order."}, "notes": ["The moments are spins alone, and a site's is that within a sphere whose radius is about 0.4 of its atom's shortest bond.", "The values with spin–orbit coupling rest on a further run, with no atom moved and the spins started along c. All the others leave it out. A small change in an actinide's spin doesn't show that the coupling matters little.", "A partly filled 5f shell has several states in r²SCAN, and a calculation can end in one that is up to 0.1 eV per atom above the lowest, with another gap and another ranking of the magnetic orders.", "The moments on neptunium are the spins alone, without the orbital moment, which opposes the spin and is usually as large or larger. The real moments on neptunium, and their order, may be quite different, or they may vanish.", "r²SCAN puts the filled 5f levels of neptunium too high and the empty ones too low, so the real gap may be much wider than r²SCAN's.", "The ground state's two gaps alone don't show whether spin–orbit coupling has inverted the bands.", "With spin–orbit coupling a gap in r²SCAN is usually too narrow, unless the bands are inverted, so it needn't be nearer the real one than the gap without."], "caution": "Some of these results are doubtful; see the notes after them.", "structure": {"cell": {"a": 4.186, "c": 19.561}, "sites": [["Li", "3a", 0, 0, 0], ["Np", "3b", 0, 0, 0.5], ["Se", "6c", 0, 0, 0.2524]], "relaxed_in": "r²SCAN", "starting_structure": "a calculated one from the Alexandria database"}, "values": {"magnetic_order": "ferromagnetic", "kind_of_order_is_decided_in_this_method": false, "net_moment_μB_per_formula_unit": 4.0, "magnetisation_T": 0.47, "site_moments_μB": {"Np": 3.74, "Se": -0.04}, "with_spin_orbit": {"sizes_of_spin_moments_μB": {"Np": 3.6}, "net_spin_moment_μB_per_formula_unit": 3.88}, "without_it_on_the_same_k_points": {"sizes_of_spin_moments_μB": {"Np": 3.74}, "net_spin_moment_μB_per_formula_unit": 4.0}, "list_of_orders_from_another_structure_or_filling": [{"order": "spins opposed in none of the Np–Np pairs at 4.19 Å, all at 6.95 Å and none at 7.25 Å", "energy_meV_per_magnetic_atom": -203}, {"order": "spins opposed in 2/3 of the Np–Np pairs at 4.19 Å, 2/3 at 6.95 Å and 1/3 at 7.25 Å", "energy_meV_per_magnetic_atom": -195}, {"order": "spins opposed in 2/3 of the Np–Np pairs at 4.19 Å, 1/3 at 6.95 Å and 2/3 at 7.25 Å", "energy_meV_per_magnetic_atom": -194}, {"order": "spins opposed in 2/3 of the Np–Np pairs at 4.19 Å, 2/3 at 6.95 Å and 2/3 at 7.25 Å", "energy_meV_per_magnetic_atom": -193}, {"order": "parallel spins", "energy_meV_per_magnetic_atom": 0}]}, "ground_state": {"method": "r²SCAN", "program": "dft", "energy_above_hull_meV_per_atom": 12}, "notes_on_the_results": {"notes": ["By their coarse meshes of k-points, the list's energies can be several meV off.", "The runs in the list of orders had another structure, spin state or filling of the orbitals than the ground state, so their energies don't measure the coupling of its spins.", "The magnetic order is undecided, since the lowest states are too close to rank with confidence. One of them has opposed spins and no net moment, and the values are for another.", "This is the lowest state found from 15 collinear starts. The list's distances and energies, per Np, are from rougher runs with fewer k-points, on one structure close to the final one. With the two compared states relaxed and with the full k-points, the best other state lies 0.2 meV per Np higher. In the list, the state at 0 is a metal.", "Parallel spins gain 402 meV per Np on leaving the crystal's symmetry, under which the electrons share a degenerate level's orbitals equally. That comes from filling some of those orbitals rather than others, together with the distortion, and mostly from the filling if the atoms hardly move.", "Spin–orbit coupling, which the search of orders leaves out, splits an f shell's levels by itself, so the real crystal may gain nothing by distorting."]}}